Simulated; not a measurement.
{"conductor": "Rh (fcc)", "boundary": "Σ93 (825)[11-2] symmetric tilt boundary", "disorientation_deg": 35.2, "series": ["The resistance of grain boundaries in Rh (fcc): symmetric tilt about [11-2]", "The resistance of the Σ93 (825)[11-2] symmetric tilt boundary in cubic conductors"], "method": "Landauer transmission at zero bias between two semi-infinite perfect crystals, from plane-wave PAW DFT in our DFT code, in r²SCAN, PBEsol and LAK (the meta-GGA of Lebeda, Aschebrock and Kümmel), all on one structure. The junction's potential comes from a slab of 243 atoms, with about 15 Å or more of each crystal, k-points that span 38 Å or more, a Gaussian smearing of 0.1 eV and no search for lower electronic states. Each crystal's potential comes from a bulk run of its own. The plane waves fade out smoothly around 450 eV in r²SCAN, 360 eV in PBEsol and 570 eV in LAK. The conductance per area, G, is averaged over the electrons' energies at 300 K, with the atoms at rest, and is summed over 208 inequivalent k-points in r²SCAN, which the program refined. With G₁ and G₂ the perfect crystals' ballistic conductances, the specific resistance is 1/G − (1/G₁ + 1/G₂)/2, a formula that takes the arriving electrons' directions to be randomised. 1 fΩ m² is 10⁻¹⁵ Ω m². In r²SCAN, PBEsol and LAK we left out the program's second self-consistent run, at 300 K and on refined k-points.", "structure_found_by": "The clean boundary is flat, ordered and at 0 K. 665 trials on interatomic potentials, ranked by the learned potential PET-MAD, proposed its forms. r²SCAN relaxed the best in a periodic bicrystal, whose boundaries are about 12 Å apart, and this is the lowest that ended soundly, or the simplest that ties with it. It was then set between two perfect crystals at r²SCAN's lattice, which were held at the offset of that bicrystal's grains, and r²SCAN relaxed the 18 Å between them again, in a slab with about 7 Å or more of each.", "tests": "On 15 ordered grain boundaries in 11 conductors, 25 Å of each crystal in the slab changed the resistance by at most 0.5%. Relaxing a region about 10 Å thicker around each of those boundaries changed its resistance by at most 2%. As a second code, SIESTA with TBtrans repeated 200 of our smaller ordered boundaries in PBEsol, on the same structures and by the same formula. Of those, 95 had a guest, and 183 were drawn at random. It gave no result on 2 more. Our DFT code's whole resistance differed from SIESTA's by a median 1.3%, and by at most 20%.", "lab_check": "This method missed its lab check. As a share of what measured polycrystals show for each boundary crossed, which is itself uncertain by up to twofold, the median resistance of clean coincidence boundaries was about 90% in Al, 20% in Cu and 20% in Ni. Against less certain measurements it was about 50% in Au and 80% in Mo. Aluminium's coherent twin resisted 9 times as much as in its one measurement, in each of two programs. Earlier studies by this method missed too, as real boundaries in bulk metals resisted more than the calculated ones.", "doubts": ["Some of these results are doubtful; see the notes after them."], "results": {"r²SCAN": {"specific_resistance_fOhm_m2": 0.406, "conductance_per_fOhm_m2": 1.197, "perfect_crystal's_ballistic_conductance_per_fOhm_m2": 2.33, "percent_of_channels_reflected": 48.6, "program's_estimate_of_the_k_sum's_error_in_the_conductance_percent": 0.9}, "PBEsol": {"specific_resistance_fOhm_m2": 0.415, "conductance_per_fOhm_m2": 1.18, "perfect_crystal's_ballistic_conductance_per_fOhm_m2": 2.31, "percent_of_channels_reflected": 49.0, "program's_estimate_of_the_k_sum's_error_in_the_conductance_percent": 0.9}, "LAK": {"specific_resistance_fOhm_m2": 0.394, "conductance_per_fOhm_m2": 1.219, "perfect_crystal's_ballistic_conductance_per_fOhm_m2": 2.35, "percent_of_channels_reflected": 48.1, "program's_estimate_of_the_k_sum's_error_in_the_conductance_percent": 0.8}}, "range_across_methods_as_percent_of_their_mean": 5.1, "resistivity_that_one_such_boundary_across_a_line_every_10_nm_would_add_uOhm_cm": {"r²SCAN": 4.06, "PBEsol": 4.15, "LAK": 3.94}, "copper_calculated_likewise": {"boundary": "Σ93 (825)[11-2] symmetric tilt boundary", "specific_resistance_fOhm_m2": {"r²SCAN": 0.126, "PBEsol": 0.126, "LAK": 0.13}, "this_boundary's_over_that": {"r²SCAN": 3.2, "PBEsol": 3.3, "LAK": 3.0}}, "the_boundary": {"about": "In r²SCAN, for the clean boundary in the periodic bicrystal. A bond joins atoms within 3.24 Å. An atom is disturbed if its neighbours lie, as a root mean square, over a tenth of the shortest bond from their places in either grain.", "lattice_constants_A": [3.801, 3.801, 3.801], "energy_J_m2": 1.564, "excess_volume_A3_per_A2": 0.32, "repeat's_area_A2": 69.6, "the_boundary's_plane_is": "no mirror or glide plane", "disturbed_atoms_per_nm2": 34.5, "net_bonds_missing_per_nm2": 17.2, "shortest_distances_A": {"bicrystal": {"Rh–Rh": 2.37}, "bulk": {"Rh–Rh": 2.69}}}, "its_electrons": {"method": "r²SCAN", "percent_reflected_at_0.15_eV_below_the_Fermi_level_at_it_and_0.15_eV_above": [49, 49, 48], "least_and_most_Bader_charge_e": {"between_the_crystals": {"Rh": [-0.03, 0.03]}, "in_the_lower_crystal": {"Rh": 0.0}}}, "structure": {"repeat_in_the_plane_A": [[4.6548, 0.0, 0.0], [0.0, 14.9631, 0.0]], "lower_crystal": {"fills_the_heights_below_A": 3.288, "vectors_A": [[4.6548, 0.0, 0.0], [0.0, 14.9631, 0.0], [-0.7758, 4.5855, 0.1971]], "atoms_A": [["Rh", 0.4, 5.166, 6.145]]}, "atoms_between_A": [["Rh", 1.957, 0.819, 3.384], ["Rh", 1.178, 5.404, 3.57], ["Rh", 0.412, 9.999, 3.768], ["Rh", 4.286, 14.577, 3.999], ["Rh", 3.504, 4.193, 4.19], ["Rh", 2.733, 8.789, 4.377], ["Rh", 1.963, 13.38, 4.587], ["Rh", 1.181, 2.986, 4.765], ["Rh", 0.405, 7.577, 4.942], ["Rh", 4.297, 12.173, 5.147], ["Rh", 3.51, 1.781, 5.364], ["Rh", 2.724, 6.363, 5.547], ["Rh", 1.972, 10.978, 5.765], ["Rh", 1.193, 0.586, 5.973], ["Rh", 0.407, 5.159, 6.132], ["Rh", 4.3, 9.761, 6.301], ["Rh", 3.515, 14.345, 6.56], ["Rh", 2.721, 3.949, 6.736], ["Rh", 1.949, 8.541, 6.908], ["Rh", 1.188, 13.148, 7.169], ["Rh", 0.396, 2.74, 7.336], ["Rh", 4.276, 7.334, 7.484], ["Rh", 3.525, 11.955, 7.713], ["Rh", 2.727, 1.553, 7.955], ["Rh", 1.938, 6.119, 8.113], ["Rh", 1.178, 10.719, 8.31], ["Rh", 0.407, 0.335, 8.556], ["Rh", 4.271, 4.916, 8.679], ["Rh", 3.519, 9.516, 8.807], ["Rh", 2.721, 14.114, 9.165], ["Rh", 1.914, 3.706, 9.321], ["Rh", 1.142, 8.278, 9.473], ["Rh", 0.431, 12.922, 9.779], ["Rh", 4.275, 2.514, 9.911], ["Rh", 3.515, 7.078, 10.004], ["Rh", 2.799, 11.676, 10.178], ["Rh", 1.913, 1.34, 10.558], ["Rh", 1.111, 5.839, 10.734], ["Rh", 0.343, 10.423, 10.896], ["Rh", 4.249, 0.146, 11.105], ["Rh", 3.464, 4.676, 11.174], ["Rh", 2.719, 9.268, 11.221], ["Rh", 1.784, 11.89, 12.404], ["Rh", 3.463, 2.356, 12.404], ["Rh", 2.73, 6.919, 12.41], ["Rh", 4.103, 12.816, 12.423], ["Rh", 1.883, 14.458, 12.429], ["Rh", 0.405, 8.115, 12.42], ["Rh", 1.112, 3.644, 12.656], ["Rh", 2.673, 9.327, 13.593], ["Rh", 3.468, 4.723, 13.663], ["Rh", 4.241, 0.163, 13.727], ["Rh", 0.312, 10.464, 13.926], ["Rh", 1.101, 5.933, 14.12], ["Rh", 1.902, 1.37, 14.264], ["Rh", 2.768, 11.721, 14.654], ["Rh", 3.486, 7.134, 14.828], ["Rh", 4.262, 2.546, 14.911], ["Rh", 0.404, 12.955, 15.063], ["Rh", 1.119, 8.323, 15.359], ["Rh", 1.903, 3.75, 15.494], ["Rh", 2.7, 14.152, 15.664], ["Rh", 3.494, 9.558, 16.017], ["Rh", 4.249, 4.959, 16.153], ["Rh", 0.389, 0.374, 16.273], ["Rh", 1.153, 10.767, 16.523], ["Rh", 1.913, 6.163, 16.721], ["Rh", 2.71, 1.596, 16.87], ["Rh", 3.502, 11.993, 17.123], ["Rh", 4.252, 7.379, 17.347], ["Rh", 0.378, 2.786, 17.484], ["Rh", 1.165, 13.195, 17.663], ["Rh", 1.925, 8.586, 17.922], ["Rh", 2.697, 3.993, 18.088], ["Rh", 3.491, 14.393, 18.268], ["Rh", 4.274, 9.805, 18.527], ["Rh", 0.382, 5.202, 18.698], ["Rh", 1.168, 0.63, 18.859], ["Rh", 1.946, 11.022, 19.066], ["Rh", 2.7, 6.406, 19.282], ["Rh", 3.486, 1.828, 19.46], ["Rh", 4.273, 12.218, 19.684], ["Rh", 0.38, 7.621, 19.887], ["Rh", 1.157, 3.031, 20.06], ["Rh", 1.939, 13.425, 20.244], ["Rh", 2.707, 8.832, 20.454], ["Rh", 3.481, 4.237, 20.642], ["Rh", 4.261, 14.623, 20.831], ["Rh", 0.387, 10.042, 21.062], ["Rh", 1.155, 5.447, 21.259], ["Rh", 1.932, 0.865, 21.444]], "upper_crystal": {"fills_the_heights_above_A": 21.541, "vectors_A": [[-4.6548, 0.0, 0.0], [0.0, -14.9631, 0.0], [0.7758, -4.5855, 0.1971]], "atoms_A": [["Rh", 4.254, 9.797, 18.487]]}}, "notes_on_the_results": {"doubts": ["In the transmission's longer slab r²SCAN leaves a force of 0.10 eV/Å on a relaxed atom."]}, "run_times": ["r²SCAN relaxation between two leads, in our DFT code (163 atoms): 32 s on one H100.", "r²SCAN transmission in our DFT code (243 atoms): 375 s on one H100.", "PBEsol transmission in our DFT code (243 atoms): 322 s on one H100.", "LAK transmission in our DFT code (243 atoms): 431 s on one H100."]}